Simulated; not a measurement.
{"material": "amorphous Hf₃₅Sr₂₃Zr₂₂Al₂₀ oxide", "family": "amorphous high-κ oxides", "design": {"base": "Hf", "second": "Sr", "second_percent": 23, "third": "Zr", "third_percent": 22, "fourth": "Al", "fourth_percent": 20, "nitrogen": 0}, "nominal_atomic_percent": {"Al": 7.49, "Hf": 13.11, "O": 62.55, "Sr": 8.61, "Zr": 8.24}, "method": "One cell of this glass, which learned potentials quenched from the melt and DFT then relaxed. One cell's values scatter about the glass's. Springs kept the hot anions from pairing. So fast a quench leaves more disorder than a real glass has, and the composition may really crystallise or unmix. VASP then calculated the cells in r²SCAN+rVV10 at one k-point, without spin. A cell counts as relaxed if no force is over 0.15 eV/Å. A learned potential proposes how the ions follow a strain or a field, and directions in which it slides are pinned. That can leave one cell's modulus a fifth too high. The moduli are Voigt's averages, an upper bound. Neighbours are counted within 1.32 times the cation's usual distance to its three nearest anions, and their means are over the cations. The mean bond length averages each kind of bond's median. The formation energy is from the elements' crystals and molecules, whose runs had their own cutoff and k-meshes, with no correction. The electrons' responses are plain r²SCAN's. The spectrum is of independent electrons on a finer mesh, with the empty bands raised by HSE06's shift. Tauc's line is fitted where α is 30,000 to 200,000 per cm, and no gap is given where it ends well below the cells' lowest transitions. The index is at 633 nm, from ε∞ in a finite field, with that spectrum's dispersion.", "check_against_measurements": {"summary": "Against measurements on dense films and bulk glasses of oxides and oxynitrides, this method's mean error, and its root-mean-square error in a change, were: density 1% low and 5% (45 cases); Young's modulus 18% low and 21% (29 cases); index 1% high and 3% (34 cases); dielectric constant κ 3% low and 37% (76 cases); Tauc gap 13% low and 23% (31 cases, and 1 with no value). Over amorphous materials of all sorts, they were 1% high and 2% for 50 bond lengths, and 1% high and 13% for 53 coordination numbers. No formation energy or thermal conductivity was compared.", "properties": {"density": {"bar": "met", "least_change_taken_as_resolved": "12%"}, "Young's modulus": {"bar": "missed, with an error in a change of 21% (23% among films), against a bar of 11% and 64% for predicting no change", "least_change_taken_as_resolved": "26%"}, "refractive index": {"bar": "missed, with an error in a change of 4.1% among films, against a bar of 3.5% and 19% for predicting no change", "least_change_taken_as_resolved": "7%"}, "dielectric constant κ": {"bar": "missed, with an error in a change of 37% (45% among films), against a bar of 15% and 90% for predicting no change", "least_change_taken_as_resolved": "57%"}, "Tauc gap": {"bar": "missed, with an error in a change of 23%, against a bar of 9% and 39% for predicting no change", "least_change_taken_as_resolved": "26%"}, "mean bond length": {"bar": "missed, with an error in a change of 2.7% among films, against a bar of 2% and 22% for predicting no change", "least_change_taken_as_resolved": "4%"}, "mean coordination number": {"bar": "missed, with an error in a change of 13% (15% among films), against a bar of 10% and 69% for predicting no change", "least_change_taken_as_resolved": "17%"}}}, "atoms_in_the_cell": {"Al": 8, "Hf": 13, "O": 63, "Sr": 9, "Zr": 8}, "density_g_per_cm3": 6.045, "youngs_modulus_gpa": 108.629, "mean_coordination": 5.921, "mean_bond_length_angstrom": 2.185, "formation_energy_ev_per_atom": -3.527, "bulk_modulus_gpa": 92.891, "shear_modulus_gpa": 41.617, "failures": [], "structure_from_the_learned_potential": {"cubic_cell_side_angstrom": 11.177, "positions_angstrom": {"Al": [[5.888, 5.984, 0.27], [2.092, 7.434, 2.374], [1.542, 4.166, 2.076], [6.96, 7.143, 8.786], [6.57, 1.528, 3.546], [4.94, 3.954, 2.249], [4.178, 9.359, 3.72], [9.086, 0.286, 2.054]], "Hf": [[0.767, 9.368, 8.78], [0.94, 6.186, 7.72], [1.496, 9.006, 5.055], [9.908, 8.78, 3.343], [3.566, 8.304, 10.159], [0.949, 1.502, 3.945], [9.089, 4.98, 6.532], [10.522, 11.042, 6.18], [9.077, 3.053, 3.623], [7.82, 6.266, 3.068], [6.026, 4.282, 5.387], [3.562, 1.206, 2.099], [6.319, 9.812, 8.508]], "O": [[3.094, 7.978, 3.706], [3.992, 10.458, 2.372], [10.341, 2.244, 9.744], [7.869, 1.598, 2.401], [8.631, 0.285, 0.282], [4.405, 6.597, 10.804], [10.422, 6.448, 6.287], [10.844, 7.612, 8.58], [9.968, 9.973, 7.927], [0.795, 4.028, 0.544], [5.958, 0.248, 4.55], [5.42, 7.87, 8.334], [8.271, 7.898, 4.373], [8.798, 4.584, 2.416], [11.044, 10.629, 10.179], [0.895, 3.59, 3.634], [7.383, 0.269, 9.026], [9.838, 3.528, 5.406], [7.507, 9.221, 6.769], [1.752, 2.716, 8.843], [10.247, 10.086, 1.863], [2.629, 5.245, 8.344], [1.279, 4.215, 6.487], [4.669, 3.155, 8.91], [5.188, 10.984, 7.285], [2.314, 10.006, 9.973], [10.46, 8.93, 5.475], [1.57, 1.089, 1.99], [5.532, 4.314, 0.649], [3.601, 4.74, 5.271], [2.993, 1.48, 4.14], [5.301, 5.122, 7.114], [0.585, 10.706, 4.348], [7.806, 8.552, 9.386], [5.012, 9.787, 10.072], [8.082, 6.507, 7.6], [10.25, 1.541, 2.947], [2.436, 7.99, 0.761], [3.752, 1.52, 0.168], [3.223, 3.625, 2.008], [5.332, 2.222, 2.54], [9.342, 7.312, 2.146], [8.079, 10.083, 2.888], [7.503, 3.747, 7.141], [7.293, 2.741, 4.581], [0.472, 1.578, 5.932], [2.985, 1.654, 6.998], [9.771, 1.285, 7.547], [7.776, 5.371, 4.992], [2.211, 7.779, 8.687], [1.767, 5.783, 2.747], [7.613, 3.116, 9.93], [10.52, 4.644, 8.213], [8.782, 11.163, 5.252], [1.765, 6.991, 5.925], [5.753, 4.941, 3.448], [3.295, 10.006, 5.169], [5.109, 2.591, 5.987], [6.748, 6.886, 1.477], [1.222, 9.961, 6.941], [0.716, 8.292, 3.162], [5.578, 8.637, 4.435], [6.886, 5.836, 9.952]], "Sr": [[3.176, 4.368, 10.581], [7.403, 1.35, 6.744], [6.495, 1.618, 0.156], [1.24, 10.024, 1.091], [1.082, 1.742, 10.929], [3.684, 0.666, 9.125], [9.626, 4.305, 10.784], [8.158, 8.858, 0.578], [4.309, 7.258, 6.326]], "Zr": [[3.409, 3.658, 7.268], [1.787, 5.155, 4.804], [9.342, 8.135, 7.121], [7.248, 9.669, 4.755], [4.113, 0.729, 5.733], [6.428, 4.124, 8.796], [9.399, 0.462, 9.527], [0.107, 2.759, 7.732]]}}, "structure_relaxed_by_dft": {"cubic_cell_side_angstrom": 11.162, "positions_angstrom": {"Al": [[5.871, 5.969, 0.274], [2.091, 7.419, 2.36], [1.529, 4.159, 2.077], [6.937, 7.135, 8.775], [6.565, 1.534, 3.553], [4.925, 3.95, 2.259], [4.179, 9.337, 3.702], [9.083, 0.294, 2.055]], "Hf": [[0.765, 9.342, 8.765], [0.934, 6.173, 7.713], [1.501, 8.975, 5.041], [9.897, 8.782, 3.334], [3.582, 8.289, 10.128], [0.954, 1.496, 3.937], [9.072, 4.971, 6.528], [10.522, 11.02, 6.168], [9.071, 3.051, 3.626], [7.8, 6.262, 3.073], [6.017, 4.277, 5.385], [3.557, 1.216, 2.095], [6.31, 9.811, 8.512]], "O": [[3.082, 7.966, 3.697], [3.999, 10.454, 2.37], [10.327, 2.242, 9.717], [7.862, 1.602, 2.406], [8.619, 0.293, 0.285], [4.389, 6.571, 10.779], [10.41, 6.434, 6.27], [10.814, 7.591, 8.559], [9.959, 9.954, 7.917], [0.801, 4.016, 0.533], [5.962, 0.247, 4.552], [5.382, 7.869, 8.354], [8.277, 7.889, 4.395], [8.789, 4.59, 2.429], [11.035, 10.61, 10.165], [0.875, 3.582, 3.63], [7.372, 0.277, 9.015], [9.83, 3.505, 5.42], [7.483, 9.216, 6.769], [1.753, 2.698, 8.816], [10.243, 10.089, 1.861], [2.617, 5.225, 8.347], [1.274, 4.213, 6.475], [4.67, 3.139, 8.891], [5.172, 10.96, 7.28], [2.327, 9.987, 9.941], [10.46, 8.913, 5.464], [1.566, 1.086, 1.982], [5.517, 4.299, 0.655], [3.607, 4.732, 5.268], [2.99, 1.481, 4.131], [5.303, 5.133, 7.115], [0.598, 10.685, 4.341], [7.792, 8.54, 9.374], [5.031, 9.785, 10.096], [8.053, 6.506, 7.579], [10.238, 1.532, 2.95], [2.457, 7.98, 0.755], [3.739, 1.544, 0.161], [3.208, 3.609, 2.028], [5.326, 2.225, 2.55], [9.301, 7.322, 2.136], [8.068, 10.072, 2.886], [7.491, 3.742, 7.128], [7.29, 2.746, 4.583], [0.488, 1.572, 5.925], [2.988, 1.651, 6.977], [9.756, 1.275, 7.527], [7.768, 5.373, 4.987], [2.19, 7.748, 8.689], [1.761, 5.772, 2.742], [7.611, 3.122, 9.911], [10.501, 4.645, 8.204], [8.784, 11.144, 5.236], [1.772, 6.983, 5.926], [5.746, 4.945, 3.445], [3.308, 9.976, 5.159], [5.112, 2.582, 5.981], [6.71, 6.883, 1.486], [1.231, 9.929, 6.926], [0.711, 8.268, 3.146], [5.582, 8.596, 4.398], [6.871, 5.834, 9.944]], "Sr": [[3.175, 4.334, 10.573], [7.4, 1.351, 6.739], [6.495, 1.636, 0.157], [1.244, 10.008, 1.072], [1.074, 1.74, 10.908], [3.673, 0.676, 9.111], [9.634, 4.32, 10.732], [8.049, 8.874, 0.603], [4.32, 7.265, 6.307]], "Zr": [[3.4, 3.652, 7.252], [1.786, 5.156, 4.794], [9.324, 8.122, 7.096], [7.235, 9.652, 4.752], [4.115, 0.718, 5.718], [6.411, 4.13, 8.784], [9.391, 0.457, 9.51], [0.102, 2.752, 7.702]]}}, "run_times": ["melt and quench on the learned potential PET-MAD-S 1.6 (with VASP's single points, to correct its pressure), 6 runs (99 to 104 atoms): 8,003 to 12,975 s each on 4 vCPUs (AMD EPYC).", "r²SCAN+rVV10 relaxation in VASP, 6 runs (99 to 104 atoms): 358 to 621 s each on 16 vCPUs (AMD EPYC).", "r²SCAN response to a field in VASP, 4 runs (99 to 101 atoms): 1,465 to 3,751 s each on 16 vCPUs (AMD EPYC).", "r²SCAN+rVV10 force constants in VASP, 4 runs (99 to 101 atoms): 785 to 1,012 s each on 16 vCPUs (AMD EPYC).", "r²SCAN+rVV10 elastic constants in VASP, 6 runs (99 to 104 atoms): 895 to 2,271 s each on 16 vCPUs (AMD EPYC).", "HSE06 levels in VASP, 4 runs (99 to 101 atoms): 174 to 330 s each on 16 vCPUs (AMD EPYC, Intel Xeon).", "r²SCAN optical spectrum in VASP, 4 runs (99 to 101 atoms): 760 to 1,365 s each on 16 vCPUs (AMD EPYC)."]}